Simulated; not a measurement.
{"formula": "NbCu", "space_group": "Cmcm", "property": "Bader charges", "method": {"name": "r²SCAN, with Bader's analysis of the density", "program": "our DFT code", "known_error": "In our tests on over 100 crystals, our DFT code's and VASP's mean charges of an element differed by 0.01 e in the median, and by about 0.3 e at most, in perchlorates, where our DFT code's match a calculation with all the electrons."}, "notes": ["A Bader charge is not an oxidation state: in a salt it's usually smaller, and in an alloy it also counts how the atoms share the space.", "Our own script averages the atoms' charges, and gives any maximum of the density on a bond between two like atoms of a non-metal or metalloid to those atoms.", "Electrons between the atoms, as in an electride, count as an atom's unless the density has a maximum there."], "values": {"mean_charges_e": {"Nb": 0.52, "Cu": -0.52}, "mean_basin_volumes_Å3": {"Nb": 15.8, "Cu": 13.8}}, "structure": {"cell": {"a": 2.604, "b": 10.612, "c": 4.29}, "sites": [["Nb", "4c", 0, 0.1691, 0.25], ["Cu", "4c", 0, 0.4376, 0.25]], "relaxed_in": "r²SCAN", "starting_structure": "a calculated one from the Alexandria database"}, "ground_state": {"method": "r²SCAN", "program": "our DFT code", "energy_above_hull_meV_per_atom": 77, "magnetic_order": "none"}, "run_times": {"this_property": ["Our DFT code, r²SCAN single point with Bader charges (4 atoms, 3,900 k-points): 25 s on 4 vCPUs (AMD EPYC)."]}}